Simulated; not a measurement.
{"formula": "SrNb2V2O11", "space_group": "R-3m", "property": "phonon spectrum", "method": {"name": "harmonic phonons by finite displacements in r²SCAN", "program": "Our DFT code for the forces and phonopy 4.13 for the interpolation, with our own scripts for the force constants and sums", "known_error": "In our tests of r²SCAN, 11 of 136 crystals with a measured structure had an imaginary mode, and in 7 crystals whose lowest mode was at 20i to 73i cm⁻¹, VASP's lay within 9 cm⁻¹ of it."}, "notes": ["The force constants are from frozen waves at 4 distinct wavevectors, on a superlattice that is at least 11 Å across.", "The LO–TO splitting is from Born charges and ε∞ found by perturbation theory in our DFT code with r²SCAN.", "The optical frequencies at Γ are without the shift of the longitudinal modes.", "The zone's boundary is listed only where a wave doubles the cell.", "The dispersion's lines are in the reciprocal axes of the conventional cell, and run from Γ up to the wave that doubles the primitive cell. A point with * is interpolated, which is least sure for the lowest branches, and can make a real mode imaginary. At ζ = 0 the longitudinal modes have their shift for that direction.", "A negative frequency is an imaginary one.", "Wavevectors q are in the reciprocal axes of the conventional cell.", "The remaining notes are on the crystal's structure and ground state.", "In our tests on thirteen oxides of pentavalent V, the gap in r²SCAN was from 13% narrower than the measured one to 30% wider, and more often wider."], "caution": "Some of these results are doubtful; see the notes after them.", "structure": {"cell": {"a": 5.548, "c": 26.999}, "sites": [["Sr", "3a", 0, 0, 0], ["Nb", "6c", 0, 0, 0.1289], ["V", "6c", 0, 0, 0.3929], ["O", "6c", 0, 0, 0.3325], ["O", "9d", 0.5, 0, 0.5], ["O", "18h", 0.1607, 0.8393, 0.0787]], "relaxed_in": "r²SCAN", "starting_structure": "a calculated one, made by putting other elements into a structure from the Materials Project or the Crystallography Open Database and relaxing it with the learned potential PET-OMat"}, "values": {"has_imaginary_modes": true, "most_imaginary_frequency_cm-1": -69, "most_imaginary_at": "Γ", "highest_frequency_cm-1": 1029, "optical_frequencies_at_gamma_cm-1": [-69, -69, -24, 54, 54, 123, 134, 134, 135, 135, 141, 162, 170, 170, 184, 184, 189, 246, 262, 262, 312, 312, 329, 341, 343, 343, 375, 375, 402, 411, 411, 424, 424, 454, 539, 539, 702, 702, 711, 711, 811, 946, 972, 978, 1025], "highest_longitudinal_frequency_at_gamma_cm-1": 1029, "frequencies_at_zone_boundary_cm-1": {"q = (1/2, 0, 1/2)": [-62, 42, 49, 61, 64, 94, 122, 134, 134, 148, 153, 153, 178, 185, 198, 201, 204, 209, 230, 270, 271, 274, 275, 279, 280, 287, 308, 309, 334, 360, 382, 386, 395, 406, 417, 422, 427, 552, 675, 713, 714, 716, 857, 873, 962, 964, 998, 1010], "q = (0, 0, 3/2)": [-42, -42, -24, 36, 36, 50, 50, 85, 123, 123, 123, 126, 126, 141, 141, 156, 156, 200, 200, 210, 258, 260, 260, 312, 312, 332, 345, 345, 375, 375, 384, 411, 411, 423, 423, 441, 447, 539, 539, 705, 705, 708, 708, 938, 945, 977, 1007, 1029], "q = (0, 1/2, 1)": [-42, 20, 32, 40, 95, 111, 127, 132, 133, 144, 153, 158, 162, 181, 184, 206, 208, 215, 226, 268, 270, 276, 278, 279, 280, 287, 307, 315, 334, 356, 382, 389, 401, 402, 410, 422, 432, 551, 668, 713, 714, 717, 854, 875, 961, 966, 994, 1014]}, "dispersion_cm-1": {"(ζ, 0, 0)": {"ζ = 0": [-69, -68, -24, 0, 0, 0, 54, 96, 123, 134, 135, 135, 141, 162, 167, 170, 184, 184, 189, 244, 246, 262, 312, 312, 329, 329, 341, 343, 343, 375, 375, 402, 411, 415, 424, 424, 454, 539, 628, 702, 711, 711, 811, 946, 946, 972, 978, 1025], "ζ = 3/4*": [-59, 38, 42, 46, 50, 89, 108, 122, 126, 131, 149, 163, 164, 169, 169, 187, 188, 198, 201, 227, 242, 251, 267, 298, 312, 325, 326, 336, 357, 359, 391, 398, 401, 407, 422, 427, 432, 546, 653, 709, 711, 722, 787, 909, 959, 968, 998, 1019], "ζ = 3/2": [-42, 20, 32, 40, 95, 111, 127, 132, 133, 144, 153, 158, 162, 181, 184, 206, 208, 215, 226, 268, 270, 276, 278, 279, 280, 287, 307, 315, 334, 356, 382, 389, 401, 402, 410, 422, 432, 551, 668, 713, 714, 717, 854, 875, 961, 966, 994, 1014]}, "(ζ, ζ, 0)": {"ζ = 0": [-69, -68, -24, 0, 0, 0, 54, 96, 123, 134, 135, 135, 141, 162, 167, 170, 184, 184, 189, 244, 246, 262, 312, 312, 329, 329, 341, 343, 343, 375, 375, 402, 411, 415, 424, 424, 454, 539, 628, 702, 711, 711, 811, 946, 946, 972, 978, 1025], "ζ = 1/3*": [-22, 18, 59, 94, 115, 129, 135, 140, 149, 157, 161, 167, 180, 181, 197, 200, 206, 221, 229, 232, 253, 257, 258, 274, 300, 301, 320, 326, 351, 353, 356, 356, 403, 403, 415, 418, 436, 544, 684, 688, 724, 725, 866, 870, 963, 964, 996, 1003], "ζ = 1/2": [-42, 20, 32, 40, 95, 111, 127, 132, 133, 144, 153, 158, 162, 181, 184, 206, 208, 215, 226, 268, 270, 276, 278, 279, 280, 287, 307, 315, 334, 356, 382, 389, 401, 402, 410, 422, 432, 551, 668, 713, 714, 717, 854, 875, 961, 966, 994, 1014]}, "(0, 0, ζ)": {"ζ = 0": [-69, -69, -24, 0, 0, 0, 54, 54, 123, 134, 134, 135, 135, 141, 170, 170, 184, 184, 189, 192, 260, 262, 262, 312, 312, 329, 343, 343, 375, 375, 383, 411, 411, 424, 424, 434, 454, 539, 539, 702, 702, 711, 711, 937, 946, 978, 1007, 1029], "ζ = 3/4*": [-59, -59, -24, 26, 26, 53, 53, 53, 123, 127, 127, 133, 133, 141, 161, 161, 163, 194, 194, 206, 259, 261, 261, 312, 312, 330, 344, 344, 375, 375, 384, 411, 411, 423, 423, 436, 452, 539, 539, 703, 703, 710, 710, 938, 946, 978, 1007, 1029], "ζ = 3/2": [-42, -42, -24, 36, 36, 50, 50, 85, 123, 123, 123, 126, 126, 141, 141, 156, 156, 200, 200, 210, 258, 260, 260, 312, 312, 332, 345, 345, 375, 375, 384, 411, 411, 423, 423, 441, 447, 539, 539, 705, 705, 708, 708, 938, 945, 977, 1007, 1029]}}, "density_of_states": {"bin_width_cm-1": 100, "percent_of_modes": [9, 23, 17, 16, 9, 2, 2, 6, 3, 7, 2], "percent_imaginary": 2.6}, "mean_frequency_cm-1": null, "zero_point_energy_meV_per_atom": null, "vibrational_entropy_J_per_K_mol_atoms": null, "isochoric_heat_capacity_J_per_K_mol_atoms": null}, "ground_state": {"method": "r²SCAN", "program": "our DFT code", "energy_above_hull_meV_per_atom": 5, "magnetic_order": "none"}, "notes_on_the_results": {"notes": ["There are imaginary modes at 4 of the 4 wavevectors that were calculated. The lowest calculated mode is 69i cm⁻¹ at Γ. It has 53% of its kinetic energy on O and 42% on Sr, and moves the atoms mostly perpendicular to c. So the crystal would distort at 0 K, unless zero-point motion prevents it. Heat can make such a structure stable, which harmonic phonons can't show.", "The sums over the modes don't count as values, since they need every mode to be real. With every imaginary mode, which is 2.6% of all, taken as a real one of the same size, the sums over the zone give a mean frequency of 368 cm⁻¹, a zero-point energy of 68.4 meV per atom, and at 298 K an entropy of 22.4 and a heat capacity of 18.8 J/(K·mol of atoms). The lowest gap in the spectrum runs from 454 to 539 cm⁻¹."]}, "run_times": {"this_property": ["Our DFT code, r²SCAN single point (16 atoms, 128 k-points): 13 s on 4 vCPUs (Intel Xeon).", "Our DFT code, r²SCAN single point, 54 runs: from 6 s (16 atoms, 128 k-points) to 41 s (32 atoms, 64 k-points) on 16 vCPUs, summing to 20 min.", "Our DFT code, r²SCAN DFPT permittivity and Born charges with their ground state (16 atoms, 64 k-points, further k-points of its own for the field's response): 13 s on 16 vCPUs (AMD EPYC).", "phonopy, phonon spectrum and thermal properties from given force constants (16 atoms): 11 s on 4 vCPUs (Intel Xeon).", "phonopy, phonon density of states from given force constants (16 atoms): 5 s on 4 vCPUs (Intel Xeon).", "phonopy, phonon dispersion from given force constants (16 atoms): 1 s on 4 vCPUs (Intel Xeon).", "Together these used 5.3 vCPU-hours."]}}